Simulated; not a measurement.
{"material": "amorphous Co₈₁B₁₀P₉", "nominal_atomic_percent": {"B": 10.0, "Co": 81.0, "P": 9.0}, "how_its_cells_were_made": "The learned potential PET-OMat-S 1.0 cooled 4 melts of about 100 atoms (starting temperature 2500 to 2600 K) at 68 to 71 K/ps, with its pressure corrected to DFT's, to 45% of their starting temperature, and then to 300 K in a few ps. VASP, in r²SCAN at one k-point, with collinear spin from a ferromagnetic start, then relaxed each glass's atoms and volume at 0 K. So fast a quench leaves more disorder than a real glass has, and the composition may really crystallise or unmix.", "cell": "Number 3 of 4. One cell's values scatter about the glass's.", "atoms_in_the_cell": {"B": 10, "Co": 81, "P": 9}, "structure": {"method": "A learned potential's quench, relaxed in r²SCAN by VASP.", "cubic_cell_side_angstrom": 10.11, "positions_angstrom": {"B": [[5.24, 6.36, 4.27], [4.46, 4.25, 6.57], [3.75, 3.51, 9.33], [9.33, 8.51, 1.68], [6.07, 2.63, 4.72], [2.25, 8.36, 2.92], [5.28, 8.2, 0.12], [8.64, 0.05, 6.15], [7.37, 9.82, 4.9], [7.67, 5.95, 9.9]], "Co": [[2.7, 3.59, 7.47], [3.13, 7.45, 9.41], [10.07, 2.68, 2.72], [3.39, 5.08, 0.43], [5.37, 3.22, 8.21], [9.94, 0.47, 1.9], [2.36, 7.36, 7.21], [6.51, 5.37, 8.3], [5.46, 3.82, 0.55], [9.15, 0.8, 4.31], [3.43, 1.54, 8.35], [9.44, 9.14, 7.63], [1.39, 7.38, 4.99], [5.5, 6.26, 0.09], [7.23, 5.31, 1.57], [5.47, 6.0, 6.25], [8.89, 8.34, 5.17], [7.41, 7.95, 0.83], [1.65, 9.47, 8.35], [3.59, 9.53, 7.1], [7.09, 5.45, 4.22], [0.36, 8.95, 3.46], [0.74, 9.57, 5.83], [1.23, 8.53, 1.11], [4.03, 9.68, 9.59], [6.25, 3.57, 2.9], [2.72, 3.09, 4.91], [7.06, 9.04, 6.88], [6.0, 7.38, 2.5], [3.79, 7.83, 1.49], [5.54, 9.77, 1.42], [4.59, 2.21, 6.16], [9.4, 9.41, 9.94], [9.43, 6.65, 0.72], [6.65, 9.38, 9.28], [3.99, 5.53, 8.2], [4.18, 1.44, 3.87], [8.45, 7.09, 2.95], [3.0, 5.5, 5.75], [3.77, 1.79, 0.55], [4.85, 5.45, 2.37], [3.41, 7.01, 3.73], [1.84, 3.15, 9.86], [4.29, 7.83, 5.73], [8.04, 0.99, 8.48], [7.64, 3.51, 9.57], [6.01, 1.55, 9.81], [2.15, 1.26, 6.23], [9.62, 1.9, 10.09], [0.04, 3.5, 8.24], [4.76, 9.07, 3.45], [9.69, 4.26, 0.44], [6.67, 1.1, 3.51], [1.58, 1.05, 3.73], [0.88, 6.62, 2.81], [2.8, 9.39, 4.69], [7.16, 1.47, 6.0], [5.3, 10.05, 5.44], [1.44, 4.4, 1.9], [9.66, 1.68, 6.62], [9.03, 5.49, 8.5], [0.83, 4.67, 4.45], [4.8, 4.26, 4.57], [6.55, 7.87, 4.76], [0.55, 7.55, 9.02], [5.2, 7.77, 8.07], [9.19, 4.83, 2.72], [6.61, 3.94, 6.15], [3.0, 10.09, 2.05], [1.62, 0.62, 0.11], [5.54, 0.64, 7.71], [8.18, 3.08, 4.27], [7.69, 6.52, 6.49], [10.07, 6.93, 6.86], [9.11, 4.5, 6.15], [3.7, 3.34, 2.4], [8.0, 7.57, 8.62], [7.73, 0.5, 0.96], [7.99, 2.68, 1.69], [7.84, 9.27, 2.95], [1.48, 5.39, 8.87]], "P": [[1.88, 2.14, 1.77], [9.36, 6.19, 4.68], [1.13, 1.61, 8.22], [0.47, 2.57, 4.9], [2.78, 4.99, 3.52], [5.45, 1.85, 1.87], [8.03, 3.04, 7.48], [1.63, 6.37, 0.74], [1.11, 4.97, 6.71]]}}, "density": {"method": "The volume that VASP's r²SCAN gave after the learned potential's quench.", "known_error": "Against 31 measured amorphous metals it was 3% high on average, and its root-mean-square error in a change was 9%.", "g_per_cm3": 8.29}}